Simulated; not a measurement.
{"formula": "Ca2OsH6", "space_group": "Fm-3m", "property": "refractive index and optical absorption", "method": {"name": "r²SCAN by independent particles, moved to HSE06's gap, without excitons, local fields, phonons or spin–orbit coupling", "program": "dft", "known_error": "In our tests on 54 crystals with direct gaps over 1.2 eV, it missed the refractive index measured below the gap by 3% on average, while Abbe numbers were about a quarter too high, and absorption near the edge was often only half the measured."}, "notes": ["If p, d or f levels of Os form a band edge, spin–orbit coupling mixes them, which can brighten a weak or forbidden transition, though not one that parity forbids.", "If this gap lies between the filled and the empty d levels of Os, excitations within that shell can absorb light far below it.", "The onsets share the error of HSE06's gap. In our tests on 13 compounds of Ru, Rh or Os without moments, to which it gave under 2.3 eV, HSE06's gap was always wider than the measured one, by 0.35 eV on average.", "The remaining notes are on the crystal's structure and ground state.", "The gap in r²SCAN is typically 20 to 30% too narrow, by our tests.", "With spin–orbit coupling a gap in r²SCAN is usually too narrow, so it needn't be nearer the real one than the gap without."], "caution": "Some of these results are doubtful; see the notes after them.", "values": {"refractive_index_at_long_wavelengths": 2.09, "electronic_permittivity": 4.36, "refractive_index_at_589_nm": 2.14, "abbe_number": 28, "onset_of_direct_absorption_at_1_per_μm_eV": 4.62, "onset_above_band_gap_eV": 0.63, "onset_of_direct_absorption_at_10_per_μm_eV": 5.0, "direct_absorption_at_589_nm_per_μm": 0, "efficiency_of_an_ideal_solar_cell_0.5_μm_thick_by_direct_absorption_percent": 0.0}, "structure": {"cell": {"a": 7.212}, "sites": [["Ca", "8c", 0.25, 0.25, 0.25], ["Os", "4a", 0, 0, 0], ["H", "24e", 0.2375, 0, 0]], "relaxed_in": "r²SCAN", "starting_structure": "a calculated one from the Materials Project"}, "ground_state": {"method": "r²SCAN", "program": "dft", "energy_above_hull_meV_per_atom": 0, "magnetic_order": "none"}, "notes_on_the_results": {"notes": ["Every transition is moved up by 0.89 eV, which makes the least direct gap 4.00 eV, as in HSE06. That is also its band gap.", "The transition across r²SCAN's least direct gap, at X, is forbidden or nearly so: its Kane energy 2|p|²/m is under 0.01 eV. The first transition at that point whose mean Kane energy is 1 eV or more lies 0.96 eV higher.", "Direct absorption that is under 1 per μm, but can still matter in a thick piece, begins at the least direct gap of 4.00 eV.", "Up to 11 eV, the mean ε₂, smoothed by 0.1 eV, has peaks of 6.0 at 6.2 eV, 8.4 at 7.3 eV, 7.7 at 9.5 eV and 6.0 at 10.2 eV.", "Spin–orbit coupling, which is left out, narrows the least direct gap by 0.20 eV, and may move the onsets by as much."]}, "run_times": {"this_property": ["HSE06 single point (9 atoms, 4×4×4 k-mesh): 6 s on 16 vCPUs (AMD EPYC).", "r²SCAN single point with independent-particle optics (9 atoms, 6×6×6 k-mesh, 60 bands, k·p interpolation between the k-points): 10 s on 4 vCPUs (Intel Xeon).", "r²SCAN single point with independent-particle optics (9 atoms, 6×6×6 k-mesh, 1 k-point for the optics, 29 empty bands): 3 s on 4 vCPUs (Intel Xeon).", "Together these used 2.5 vCPU-minutes."]}}